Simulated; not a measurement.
{"formula": "Hf3Sn", "space_group": "I4/mmm", "property": "Bader charges", "method": {"name": "r²SCAN, with Bader's analysis of the density", "program": "our DFT code", "known_error": "In our tests on over 100 crystals, our DFT code's and VASP's mean charges of an element differed by 0.01 e in the median, and by about 0.3 e at most, in perchlorates, where our DFT code's match a calculation with all the electrons."}, "notes": ["Sites are numbered by element in the order of the structure's list, and are given only where an element's atoms differ by 0.05 e or more.", "A Bader charge is not an oxidation state: in a salt it's usually smaller, and in an alloy it also counts how the atoms share the space.", "Our own script averages the atoms' charges, and gives any maximum of the density on a bond between two like atoms of a non-metal or metalloid to those atoms.", "Electrons between the atoms, as in an electride, count as an atom's unless the density has a maximum there.", "The values leave out spin–orbit coupling."], "structure": {"cell": {"a": 4.302, "c": 9.406}, "sites": [["Hf", "2a", 0, 0, 0], ["Hf", "4d", 0, 0.5, 0.25], ["Sn", "2b", 0, 0, 0.5]], "relaxed_in": "r²SCAN", "starting_structure": "a calculated one from the Materials Project"}, "values": {"mean_charges_e": {"Hf": 0.48, "Sn": -1.45}, "charges_of_unlike_sites_e": {"Hf1": 0.55, "Hf2": 0.45}, "mean_basin_volumes_Å3": {"Hf": 19.6, "Sn": 28.2}}, "ground_state": {"method": "r²SCAN", "program": "our DFT code", "energy_above_hull_meV_per_atom": 14, "magnetic_order": "none"}, "run_times": {"this_property": ["Our DFT code, r²SCAN single point with Bader charges (4 atoms, 3,087 k-points): 29 s on 4 vCPUs (AMD EPYC)."]}}